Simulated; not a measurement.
{"step": "MoO2(HCl)(NH)Cl* → MoO2(NH)Cl* + HCl*", "face": "β-Mo₂N(001)", "about": "Part of a network of reactions for the thermal atomic layer deposition of Mo2N on itself. The slab was cut from the crystal at rev-vdW-DF2's lattice (a = 4.244, c = 7.987 Å), and is 10.3 Å thick, with its lowest 67% of atoms held and Mo and N outermost. In rev-vdW-DF2 it had the lowest surface energy of 12 endings with the film's own formula, of 8 low-index faces that aren't polar, each in its smallest cell. In rev-vdW-DF2's tests of this slab with Cl, CO and an adatom, a finer k-mesh than the energies' moved an energy of adsorption by up to 0.03 eV (1.3%), a wider cell (where the site was the same) by 0.01 eV (0.4%), and more held layers by 0.01 eV (0.6%), where the percentages are of those energies' mean size. In rev-vdW-DF2 3.5% of the bulk crystal's phonon modes are imaginary, down to 125i cm⁻¹, so it may distort, though this slab didn't. By that functional's static energies this ending would take up more N wherever the film is stable, so a lone fragment here binds to a face that would probably be partly covered. Vibrations are taken on a rigid slab, so by the reduced mass the stretch of a bond to one of its N, other than H's, can be a quarter or more too low. The film is taken to be this form of the crystal, though it may grow in another, or be amorphous.", "method": "Plane-wave PAW DFT in our DFT code. rev-vdW-DF2 made the structures and vibrations, from starts that learned potentials proposed, and r²SCAN+rVV10, optB88-vdW and RPBE are single points on those structures. optB88-vdW is close kin to rev-vdW-DF2, so their agreement shows little, and RPBE has no dispersion, so it binds large fragments too weakly. A star marks what is adsorbed. Each fragment is alone in its cell on a clean face, where a film that grows is crowded and rough. Energies are electronic, with no zero-point energy unless they say so. The slab is Mo72N36, with its lowest 72 atoms held, in a cell of 1.08 nm² by 27.5 Å, with a dipole correction. Its k-mesh is 2×2 shifted for structures and 3×3 shifted for energies, which are extrapolated from a Gaussian smearing of 0.2 eV. Each energy had a search for lower electronic states. rev-vdW-DF2's also tested for a magnet, and the other methods have spin only where it found one. Reactants and products are each at their lowest found, and apart, from runs that aren't among those timed here.", "search": "The learned potential PET-MAD began 36 scans and 80 guesses with the bonds half made, and refined the lowest.", "known_errors": ["Against 9 binding energies of H, O and small molecules on Ru, Rh and Ir, derived from measurements, the mean absolute error was 0.33 eV (29% of the mean size) in rev-vdW-DF2, 0.49 (43%) in r²SCAN+rVV10, 0.33 (29%) in optB88-vdW and 0.29 (25%) in RPBE. In rev-vdW-DF2, all of them were too strong. RPBE's error is mostly that of NH₃ and two alkanes, which it binds too weakly or not at all. In rev-vdW-DF2, 7 differences between them of over 0.2 eV (0.61 on average) were 25% off, and 100% had the right sign. So rev-vdW-DF2 missed our pass mark (0.2 eV and 25%, with differences under 50% off and 85% right in sign). Trends between faces are barely tested. No measured case had a halogen, a precursor or a large ligand, or was on Mo or a compound.", "In all 26 whole reactions that were checked against tabulated enthalpies (of metal halides, carbonyls and RuO₄), all four methods put the way from the gaseous precursor to the film too far uphill, by a mean 1.6 to 1.9 eV a molecule (47% to 57% of the mean size). Their spread doesn't show this error, and how it's shared among the steps is unknown.", "A random 162 steps were searched again on PET-MAD alone, about three times as hard and from another seed. In rev-vdW-DF2 its top was over 0.1 eV lower (about 14% of a typical barrier) in 24, and that much higher in 11. Only 10 of the lower ones were converged saddles that lead to the products, and those were at most 0.5 eV lower.", "As a test of the program alone, VASP made r²SCAN+rVV10 single points on the same structures for 1099 steps of smaller fragments without spin. Its barriers differed from our DFT code's by a mean 0.004 eV (0.6% of their mean size), and by at most 0.03."], "outcome": "Its barrier is unknown, which doesn't show that the step is slow. The search with the potential found no path from these reactants to these products.", "reaction_energy_eV": {"rev-vdW-DF2": -0.07, "r²SCAN+rVV10": -0.06, "optB88-vdW": -0.07, "RPBE": 0.07, "range": "0.14 eV, of values near zero (0.01 eV without RPBE)", "signs": "differ, but only by RPBE's"}, "doubts": ["Some of these results are doubtful; see the notes after them."], "notes_on_the_results": {"doubts": ["MoO2(NH)Cl* had the program's warning on its electronic state: density in vacuum."]}, "run_times": ["a search for a fragment's poses with the learned potential PET-MAD (116 atoms): 2,317 s on 16 vCPUs (Intel Xeon).", "a search for a step's saddles with the learned potential PET-MAD (116 atoms): 1,938 s on 16 vCPUs (Intel Xeon)."]}